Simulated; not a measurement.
{"formula": "Y3O4Br", "space_group": "Cmcm", "property": "point defect", "of": {"defect": "O vacancy", "site": ["O", "4c", 0, 0.5666, 0.25]}, "method": {"name": "DD-RSH-CAM supercell at one k-point, with the atoms held where r²SCAN left them after a search in PBEsol, and corrected for its size", "program": "VASP 6.6.1, with our DFT code for the band gap and the permittivities, and pydefect 0.10.1 for the correction", "known_error": "Seven anion vacancies' levels were 0.2 eV from measured ones on average."}, "notes": ["Each charge's spin was chosen at a k-point that splits degenerate levels, and in PBEsol unless another came close there, so a higher one may be the true one.", "The remaining notes are on the crystal's structure and ground state.", "The gap in r²SCAN is typically 20 to 30% too narrow, by our tests."], "caution": "Some of these results are doubtful; see the notes after them.", "values": {"host_band_gap_eV": 7.19, "stable_charges": [2, 1, 0, -1, -2], "transition_levels": [{"charges": "+2/+1", "above_valence_band_eV": 4.02, "below_conduction_band_eV": 3.17}, {"charges": "+1/0", "above_valence_band_eV": 5.14, "below_conduction_band_eV": 2.05}, {"charges": "0/-1", "above_valence_band_eV": 6.84, "below_conduction_band_eV": 0.34}, {"charges": "-1/-2", "above_valence_band_eV": 7.02, "below_conduction_band_eV": 0.17}]}, "structure": {"cell": {"a": 4.064, "b": 11.721, "c": 11.616}, "sites": [["Y", "4c", 0, 0.3819, 0.25], ["Y", "8f", 0, 0.3141, 0.603], ["O", "4c", 0, 0.5666, 0.25], ["O", "4c", 0, 0.809, 0.25], ["O", "8f", 0, 0.27, 0.0896], ["Br", "4a", 0, 0, 0]], "relaxed_in": "r²SCAN", "starting_structure": "a calculated one from the Materials Project"}, "ground_state": {"method": "r²SCAN", "program": "our DFT code", "energy_above_hull_meV_per_atom": 0, "magnetic_order": "none"}, "notes_on_the_results": {"notes": ["Charges from +2 to −2 were calculated, in a supercell of 80 atoms whose images lie 11.6 Å apart. There, at one mean-value k-point, away from Γ, VASP relaxed 14 defect structures with PBEsol, and then, with r²SCAN, the best at each charge that the defect held. A relaxation stops, often at its first step in the second functional, once it is predicted to gain under 4 meV more in the first or 8 meV in the second, and that gain is counted. One that runs out of steps may have up to 50 meV left. The size correction (after Kumagai and Oba) uses a static permittivity of 9.4 to 15.0 by axis. Of three sites it is on the one that is lowest at a charge of +2, by 0.04 and 0.24 eV in PBEsol. Its other charges were started only there, and on another site its levels may differ.", "VASP then ran DD-RSH-CAM on five of the defect's structures and on the perfect cell, with the atoms held. Those are the states that were stable in r²SCAN or might become so, and the hybrid hasn't tested any other charge. The valence-band top is the perfect cell's highest level, moved by r²SCAN's step from its k-point to the true top, and the gap of 7.2 eV is DD-RSH-CAM's by our DFT code. DD-RSH-CAM's share of exact exchange falls from 100% at short range to 26% at long range, which is the inverse of the crystal's electronic permittivity, and is half way between at 0.4 Å.", "As the Fermi level rises through the gap, the defect's charge goes from +2 to +1, then 0, then −1, then −2. (+2/+1) lies 4.02 eV above the valence-band top and 3.17 eV below the conduction-band bottom. (+1/0) lies 5.14 eV above the valence-band top and 2.05 eV below the conduction-band bottom. (0/−1) lies 6.84 eV above the valence-band top and 0.34 eV below the conduction-band bottom. (−1/−2) lies 7.02 eV above the valence-band top and 0.17 eV below the conduction-band bottom.", "Counting from the valence-band top, the study from r²SCAN's energies, in HSE06's gap of 5.8 eV, has (+2/+1) at 2.89 eV; (+1/0) at 4.27 eV; (0/−1) at 5.71 eV. That puts (+2/+1) 2.88 eV, (+1/0) 1.51 eV and (0/−1) 0.06 eV below HSE06's conduction-band bottom.", "At a charge of +2, its 3 nearest Y (at first 2.17 to 2.21 Å away) move about 0.25 Å outwards. At a charge of +1, with one unpaired electron and 83% of the atoms' spin on three Y, its 3 nearest Y (at first 2.17 to 2.21 Å away) move about 0.1 Å outwards. At a charge of 0, its 3 nearest Y (at first 2.17 to 2.21 Å away) move about 0.05 Å outwards. At a charge of −1, with one unpaired electron and 54% of the atoms' spin on two Y, its 3 nearest Y (at first 2.17 to 2.21 Å away) move by under 0.05 Å on average. At a charge of −2, with two unpaired electrons and 45% of the atoms' spin on two Y, its 3 nearest Y (at first 2.17 to 2.21 Å away) move about 0.05 Å inwards.", "At a charge of +1, DD-RSH-CAM leaves a force of 0.9 eV/Å, net of any in the perfect cell, on an atom, so that state might gain up to some tenths of an eV by relaxing.", "That near the conduction-band bottom, and at so high a charge, (−1/−2) may not lie in the gap at all, given the error of the correction for the cell's size.", "The charge −1 is stable by only 0.09 eV, which is within this method's error, so it may not be stable at all. In our tests on nine oxides of Zn, Cd or main-group metals, DD-RSH-CAM's gap was always wider than the measured one, by 0.7 eV on average. So this gap may be too wide, and levels may lie nearer one edge or both than is given."]}, "run_times": {"this_property": ["Our DFT code, r²SCAN DFPT permittivity and Born charges with their ground state (16 atoms, 40 k-points, further k-points of its own for the field's response): 18 s on 16 vCPUs (AMD EPYC).", "Our DFT code, RPA@r²SCAN dielectric matrix at one q-point with its ground state (16 atoms, 3 k-points, 1,154 empty bands, 150 eV screening cutoff): 25 s on 16 vCPUs (AMD EPYC).", "Our DFT code, DD-RSH-CAM single point (16 atoms, 24 k-points): 42 s on 16 vCPUs (AMD EPYC).", "Our DFT code, DD-RSH-CAM's screened stand-in single point with band energies (16 atoms, 24 k-points, bands at 1 k-point): 51 s on 16 vCPUs (AMD EPYC).", "Our DFT code, r²SCAN single point (16 atoms, 40 k-points): 7 s on 4 vCPUs (Intel Xeon 6975P-C).", "Our DFT code, HSE06 single point with band energies (16 atoms, 24 k-points, bands at 1 k-point): 62 s on 16 vCPUs (AMD EPYC).", "Our DFT code, r²SCAN single point with band energies (16 atoms, 96 k-points, bands at 4 k-points): 12 s on 4 vCPUs (AMD EPYC).", "Our DFT code, r²SCAN DFPT Γ-point phonons, permittivity and Born charges with their ground state (16 atoms, 40 k-points, further k-points of its own for the field's response): 46 s on 16 vCPUs (AMD EPYC).", "pydefect, finite-size charge corrections, 20 runs: 2 to 3 s each on 4 vCPUs, summing to 47 s.", "Its runs, timed or not, include those on the perfect crystal, and the semilocal search for the defect's structures."]}}